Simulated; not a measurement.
{"formula": "PbCO3", "space_group": "Pnma", "property": "spin–orbit splittings at the band edges", "method": {"name": "r²SCAN with spin–orbit coupling", "program": "dft", "known_error": "In our tests on 11 semiconductors with no atom heavier than tellurium, r²SCAN's split-off energies were typically 5% under the measured ones (in Carrier and Wei, arXiv:cond-mat/0403409), while its gaps are usually too narrow, and its spin splittings have had only one test against measurement (Sakano et al., arXiv:1205.3005)."}, "notes": ["The bands, and so the gap, were made self-consistent with spin–orbit coupling, with no atom moved.", "The crystal has an inversion, which with time reversal keeps every level twofold, so no band's spins are split.", "Coordinates of k are in the reciprocal axes of the conventional cell.", "The remaining notes are on the crystal's structure and ground state.", "The gap in r²SCAN is typically 20 to 30% too narrow, by our tests.", "With spin–orbit coupling a gap in r²SCAN is usually too narrow, so it needn't be nearer the real one than the gap without."], "values": {"r²SCAN_gap_without_the_coupling_eV": 3.82, "r²SCAN_gap_with_the_coupling_eV": 3.55, "valence_top_at": "near k = (0, 0.25, 0)", "conduction_bottom_at": "Γ", "valence_spin_splitting_meV": 0, "valence_spin_splitting_coefficient_α_eV_Å": 0, "conduction_spin_splitting_meV": 0, "conduction_spin_splitting_coefficient_α_eV_Å": 0}, "measured": ["Measured: band gap 4.4 eV."], "structure": {"cell": {"a": 6.095, "b": 5.189, "c": 8.529}, "sites": [["Pb", "4c", 0.2459, 0.25, 0.0831], ["C", "4c", 0.0886, 0.25, 0.7397], ["O", "4c", 0.097, 0.25, 0.5887], ["O", "8d", 0.0906, 0.0351, 0.8154]], "relaxed_in": "r²SCAN", "starting_structure": "a measured one from the Crystallography Open Database"}, "ground_state": {"method": "r²SCAN", "program": "dft", "energy_above_hull_meV_per_atom": 0, "magnetic_order": "none"}, "notes_on_the_results": {"notes": ["Without the coupling, neither edge is a threefold level that lies clear of the other bands, so no split-off energy is given."]}, "run_times": {"this_property": ["r²SCAN+SOC single point with band energies (20 atoms, 36 k-points, with a search for the band edges over many further k-points): 12 s on 16 vCPUs (AMD EPYC)."]}}